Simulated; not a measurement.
{"formula": "BaAg2GeSeS3", "space_group": "P1", "property": "effective masses", "method": {"name": "r²SCAN+rVV10 without spin–orbit coupling or phonons, as the bare bands' conductivity masses, averaged over each edge's carriers at 300 K", "program": "The DFT code and BoltzTraP2 26.3.1"}, "notes": ["A carrier's mass is the harmonic mean over directions.", "The distance to the next band is the least at one k-point, among the states within 0.1 eV of the edge.", "Coordinates of k are in the reciprocal axes of the conventional cell.", "The remaining notes are on the crystal's structure and ground state.", "r²SCAN+rVV10 puts Cu's and Ag's filled d levels too high, so such a compound's gap is typically 0.6 to 1.1 eV too narrow, and can close."], "caution": "Some of these results are doubtful; see the notes after them.", "structure": {"cell": {"a": 6.277, "b": 6.322, "c": 6.339, "alpha": 112.53, "beta": 114.52, "gamma": 100.87}, "sites": [["Ag", "1a", 0, 0, 0], ["Ag", "1a", 0.4023, 0.3737, 0.0019], ["Ba", "1a", 0.2057, 0.6828, 0.5144], ["Ge", "1a", 0.6871, 0.1674, 0.4903], ["Se", "1a", 0.0421, 0.5291, 0.8887], ["S", "1a", 0.3405, 0.1977, 0.4896], ["S", "1a", 0.669, 0.1493, 0.1257], ["S", "1a", 0.7282, 0.8301, 0.5014]], "relaxed_in": "r²SCAN+rVV10", "starting_structure": "a calculated one from the Open Quantum Materials Database"}, "values": {"electron_mass_mₑ": 0.31, "electron_masses_by_direction_mₑ": {"at 2° from [101]": 0.24, "at 3° from [011]": 0.32, "at 3° from [110]": 0.42}, "electron_density_of_states_mass_mₑ": 0.35, "effective_density_of_conduction_states_at_300_K_per_cm3": 5.1e+18, "conduction_bottom_at": "Γ", "distance_to_the_next_conduction_band_eV": 1.5, "hole_mass_mₑ": 0.46, "hole_masses_by_direction_mₑ": {"at 22° from the normal to the ab plane": 0.36, "at 23° from [1−10]": 0.41, "at 12° from [110]": 0.74}, "hole_density_of_states_mass_mₑ": 0.47, "effective_density_of_valence_states_at_300_K_per_cm3": 8e+18, "valence_top_at": "zone-boundary point k = (0.5, 0.5, −0.5)", "distance_to_the_next_valence_band_eV": 1.56}, "ground_state": {"method": "r²SCAN+rVV10", "program": "dft", "energy_above_hull_meV_per_atom": 2, "magnetic_order": "none"}, "notes_on_the_results": {"notes": ["The gap of these bands, 0.87 eV, is well under HSE06's with spin–orbit coupling, 1.45, so a light band's mass is probably too light."], "on_the_method": {"known_error": "These bands' gap is far from HSE06's, which our tests don't cover, and a light band's mass can then be off by a factor of two or more."}}, "run_times": {"this_property": ["r²SCAN+rVV10 single point with band energies, 5 runs (8 atoms, 5×5×5 k-mesh): from 15 s (bands at 260 k-points) to 23 s (bands at 250 k-points) on 16 vCPUs (AMD EPYC), summing to 96 s.", "BoltzTraP2, band interpolation and Boltzmann transport (8 atoms, 2 bands, 630 irreducible k-points): 9 s on 4 vCPUs (AMD EPYC).", "Together these used 26 vCPU-minutes."]}}